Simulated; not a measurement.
{"formula": "La2Bi2Ti3O12", "space_group": "Fmm2", "property": "relaxed structure and formation energy", "method": {"name": "r²SCAN", "program": "dft", "known_error": "On oxides and halides in our tests, it missed measured formation enthalpies by 0.07 eV per atom and volumes by 1% on average. Its competing phases and elements may have used one too. Put on one zero, their energies agreed within 0.13 meV per atom in nine of ten, but about one magnetic run in fifty ended in another state."}, "notes": ["A learned potential took the relaxation's first steps, and DFT finished it. No distortion of lower symmetry was looked for, except any that an order of spins or orbitals brings, so the crystal may be unstable against one.", "The values with spin–orbit coupling rest on a further run, with no atom moved. All the others leave it out. In our tests on four compounds of Pb, formation energies lay 0.12 eV per atom below measured enthalpies on average without the coupling, and 0.03 below with it.", "The hull is built from a list of measured and predicted phases of these elements, in the same method. Most of those were relaxed by a learned potential and then loosely by DFT, which in a few left the potential's cell as it was.", "In our tests the cohesive energies of 22 transition metals missed by 0.4 eV per atom on average, and a compound carries its elements' errors in proportion.", "Without spin–orbit coupling, which lowers free atoms of Tl, Pb, Bi and Po, the cohesive energy is too high.", "A label such as Ti1 counts that element's sites, in the structure's order."], "structure": {"cell": {"a": 5.429, "b": 33.075, "c": 5.439}, "sites": [["La", "8c", 0, 0.0651, 0], ["Bi", "8c", 0, 0.2115, 0.0832], ["Ti", "4a", 0, 0, 0.4989], ["Ti", "8c", 0, 0.1274, 0.5019], ["O", "8b", 0.25, 0.25, 0.2968], ["O", "8c", 0, 0.0583, 0.4973], ["O", "8c", 0, 0.181, 0.4877], ["O", "8d", 0.2509, 0, 0.7464], ["O", "16e", 0.2497, 0.115, 0.2479]], "relaxed_in": "r²SCAN", "before_relaxation": {"source": "a calculated one from the Alexandria database", "space_group": "Fmm2", "cell": {"a": 5.467, "b": 33.588, "c": 5.483}, "sites": [["La", "8c", 0, 0.0649, 0], ["Bi", "8c", 0, 0.2115, 0.0997], ["Ti", "4a", 0, 0, 0.5056], ["Ti", "8c", 0, 0.1262, 0.5085], ["O", "8b", 0.25, 0.25, 0.3172], ["O", "8c", 0, 0.0579, 0.5132], ["O", "8c", 0, 0.1796, 0.4968], ["O", "8d", 0.2425, 0, 0.7744], ["O", "16e", 0.2491, 0.1138, 0.2559]]}}, "values": {"formation_energy_eV_per_atom": -2.99, "energy_above_hull_meV_per_atom": 0, "cohesive_energy_eV_per_atom": 6.18, "band_gap_eV": 2.54, "gap_is_direct": false, "least_direct_gap_eV": 2.71, "density_g_per_cm3": 7.01, "volume_Å3_per_atom": 12.85, "magnetic_order": "none", "formation_energy_with_spin_orbit_eV_per_atom": -2.94, "band_gap_with_spin_orbit_eV": 2.55, "least_direct_gap_with_spin_orbit_eV": 2.67, "dimensions_of_bonding": 3, "is_polar": true, "nearest_neighbours_Å": {"Ti–O": 1.77, "Bi–O": 2.19, "La–O": 2.52}, "neighbours": {"La": "12 O at 2.52 to 2.90 Å [LaO₁₂ cuboctahedron]", "Bi": "7 O (5 at 2.19 to 2.43 and 2 at 2.94 Å) [1 more O at 3.39 Å]", "Ti1": "6 O (2 at 1.91 and 4 at 1.93 Å) [TiO₆ octahedron]", "Ti2": "6 O (5 at 1.77 to 1.98 and 1 at 2.29 Å) [TiO₆ octahedron, uneven bonds, angles 78 to 104°]", "O1": "4 Bi (2 at 2.19 and 2 at 2.43 Å)", "O2": "2 Ti at 1.93 and 2.29 Å (179° apart) and 4 La (1 at 2.71, 2 at 2.72 and 1 at 2.74 Å)", "O3": "1 Ti at 1.77 Å and 3 Bi (1 at 2.42 and 2 at 2.94 Å)", "O4": "2 Ti at 1.91 and 1.93 Å (179° apart) and 4 La (2 at 2.88 and 2 at 2.90 Å)", "O5": "2 Ti at 1.95 and 1.98 Å (156° apart) and 2 La at 2.52 and 2.54 Å"}, "shortest_distances_of_other_pairs_Å": {"La–Ti": 3.4, "Bi–Ti": 3.59, "Bi–Bi": 3.72, "La–La": 3.84, "Ti–Ti": 3.84}, "lowest_mixture_of_other_formulas": [{"formula": "LaBi3Ti3O12", "space_group": "Pc", "share_of_atoms": 0.476, "formation_energy_eV_per_atom": -2.646, "structure_is_from": "the Materials Project"}, {"formula": "La2Ti2O7", "space_group": "P2_1", "share_of_atoms": 0.441, "formation_energy_eV_per_atom": -3.639, "structure_is_from": "the Materials Project"}, {"formula": "Bi12TiO20", "space_group": "I23", "share_of_atoms": 0.083, "formation_energy_eV_per_atom": -1.485, "structure_is_from": "the Materials Project"}], "energy_above_that_mixture_meV_per_atom": -2}, "notes_on_the_results": {"notes": ["Through its 12 O, La shares faces with 5 La and 8 Ti, and corners with 8 La. Through its 7 O, Bi shares edges with 8 Bi, and corners with 2 Bi and 3 Ti. Through its 6 O, Ti1 shares faces with 8 La, and corners with 6 Ti (Ti–O–Ti 179°). Through its 6 O, Ti2 shares faces with 4 La, and corners with 3 Bi and 5 Ti (Ti–O–Ti 156 to 179°).", "The formation energy is relative to double hcp La, rhombohedral Bi, ω-Ti (lower in r²SCAN than its usual form) and O₂ molecules.", "Another structure of this formula, one from the Materials Project in space group I4/mmm, lies 3 meV per atom above the crystal, which counts as a tie, and its volume is about 2% smaller.", "No moments survive from a start with parallel spins.", "The band gap is indirect, from the zone-boundary point k = (0.5, 0.5, 0.5) to the zone-boundary point k = (0, 1, 0). The least direct gap lies at the zone-boundary point k = (0, 1, 0). Here k is in the reciprocal axes of the conventional cell.", "Without spin–orbit coupling, a wide gap in r²SCAN of an oxide of Bi is typically within about 10% of the measured edge of absorption."]}, "run_times": {"relaxation_and_ground_state": ["The learned potential PET-MAD, first guess at the structure, which DFT may not use (19 atoms): 13 s on 4 vCPUs (Intel Xeon).", "r²SCAN single point, 3 runs (19 atoms): from 15 s (25 k-points) to 60 s (49 k-points, spin-polarised) on 4 vCPUs (AMD EPYC), summing to 1.9 min.", "r²SCAN relaxation (19 atoms, 49 k-points, 8 steps): 19 s on 16 vCPUs (AMD EPYC).", "r²SCAN single point with band energies (19 atoms, 49 k-points, bands at 64 k-points): 15 s on 16 vCPUs (AMD EPYC).", "r²SCAN single point with band energies (19 atoms, 49 k-points, bands at 26 k-points): 27 s on 4 vCPUs (AMD EPYC).", "r²SCAN+SOC single point with band energies (19 atoms, 25 k-points, bands at 11 k-points): 28 s on 16 vCPUs (AMD EPYC).", "Together these used 27 vCPU-minutes."]}}